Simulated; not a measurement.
{"formula": "BaAgAuS2", "space_group": "Cmme", "property": "dielectric response", "method": {"name": "r²SCAN perturbation theory, at 0 K", "program": "dft"}, "notes": ["In our tests on crystals that have gaps under 1.5 eV and no Pb or Bi, the electronic permittivity was up to 40% off.", "The indices and the reflectance, at normal incidence, hold well below the gap and above the vibrations, and the polarisability is by Clausius and Mossotti's relation. A single permittivity is a mean over directions, and the single index and the reflectance follow from the mean electronic permittivity. The principal indices are listed lowest first, and the birefringence is their spread.", "Tensors have x along a and y in the plane of a and b, and a Born tensor is that of the atom at its site's listed position, with a row for each direction of the field.", "The listed frequencies are harmonic, at Γ and transverse, with each degenerate set given once. Stability away from Γ wasn't calculated.", "The values leave out spin–orbit coupling.", "The remaining notes are on the crystal's structure and ground state.", "r²SCAN puts Cu's and Ag's filled d levels too high, so such a compound's gap is typically 0.6 to 1.1 eV too narrow, and can close."], "caution": "Some of these results are doubtful; see the notes after them.", "values": {"static_permittivity": 22.1, "electronic_permittivity": 7.24, "ionic_permittivity": 14.9, "refractive_index": 2.69, "principal_refractive_indices": [2.627, 2.648, 2.796], "birefringence": 0.169, "reflectance_below_the_gap": 0.21, "electronic_polarisability_Å3_per_formula_unit": 18.8, "static_permittivity_tensor": [[30.2, 0, 0], [0, 22.0, 0], [0, 0, 14.3]], "electronic_permittivity_tensor": [[7.01, 0, 0], [0, 7.82, 0], [0, 0, 6.9]], "born_charges_e": [{"site": "Ag", "mean": 1.08, "tensor": [[1.18, 0, 0], [0, 0.97, 0], [0, 0, 1.1]]}, {"site": "Ba", "mean": 3.24, "tensor": [[2.74, 0, 0], [0, 3.79, 0], [0, 0, 3.2]]}, {"site": "Au", "mean": 0.46, "tensor": [[0.54, 0, 0], [0, 0.41, 1.0], [0, 0.94, 0.43]]}, {"site": "S", "mean": -2.39, "tensor": [[-2.23, 0, 0], [0, -2.59, -0.09], [0, -0.04, -2.36]]}], "infrared_active_frequencies_cm-1": [36, 43, 47, 56, 66, 67, 84, 89, 109, 152, 176, 314, 334], "permittivity_that_each_adds": [2.64, 0.26, 1.14, 0.16, 1.61, 0.01, 0.16, 1.79, 3.96, 2.0, 0.74, 0.31, 0.13], "other_optical_frequencies_cm-1": [49, 51, 54, 79, 86, 86, 97, 108, 156, 166, 182, 217, 304, 342], "highest_polar_longitudinal_frequency_cm-1": 346}, "structure": {"cell": {"a": 6.034, "b": 14.048, "c": 5.514}, "sites": [["Ag", "4a", 0.25, 0, 0], ["Ba", "4g", 0, 0.25, 0.2545], ["Au", "4d", 0, 0, 0.5], ["S", "8m", 0, 0.1326, 0.7581]], "relaxed_in": "r²SCAN", "starting_structure": "a calculated one from the Alexandria database"}, "ground_state": {"method": "r²SCAN", "program": "dft", "energy_above_hull_meV_per_atom": 37, "magnetic_order": "none"}, "notes_on_the_results": {"notes": ["The k-mesh may be coarse for the vibrations. It wasn't refined further, since a small error in their forces would change the static permittivity by under 4%.", "The least direct gap is only 1.12 eV in r²SCAN, whose gaps are usually too narrow, so the electronic permittivity and the figures that grow with it may be too large. In our tests r²SCAN's ε∞ was 7% above measurement in GaAs, but 29% in Cu₂O, whose band edge has d states.", "Of the 14.9 that the ions add to the mean permittivity, 3.96 comes from the vibration at 109 cm⁻¹ (kinetic energy 86% S and 10% Au), 2.64 from that at 36 cm⁻¹ (69% Ba and 26% Au) and 2.00 from that at 152 cm⁻¹ (84% S and 11% Ba). The polar vibrations' mean frequency, weighted by what each adds and taken over inverse squares, is 63 cm⁻¹.", "The lowest optical vibration's kinetic energy is 69% Ba and 26% Au, and the highest one's 100% S.", "The structure's symmetry forbids piezoelectricity."], "on_the_method": {"known_error": "In our tests against measurements, in r²SCAN, electronic permittivities over 5, in transition metals' compounds, were typically 16% too high (12 crystals), and static ones from 20 to 40 were 16% off (20, mostly measured at room temperature)."}}, "run_times": {"this_property": ["r²SCAN DFPT Γ-point phonons, permittivity and Born charges with their ground state (10 atoms, 90 k-points, further k-points of its own for the field's response): 1.9 min on 16 vCPUs (Intel Xeon)."]}}